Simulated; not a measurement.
{"formula": "CsRb2GaO3", "space_group": "C2/m", "property": "orbital make-up of the electronic states", "method": {"name": "r²SCAN, with Löwdin's projections of the states", "program": "our DFT code", "known_error": "In our tests on 61 crystals, our DFT code and VASP agreed within 0.05 eV on a centre and 1 point on a share nine times in ten, but another choice of orbitals often changes a share by 10 to 60% of itself, and typically moves a centre by 0.1 eV, or by 0.3 for an early metal's d and 0.7 for a metal's p."}, "notes": ["Our DFT code projects the states on free atoms' orbitals, made orthogonal by Löwdin's method, and our own script averages over energy, so counts and shares are approximate.", "A shell's centre is the mean energy of the middle 80% of its filled states, over all its element's atoms, and its marks are the means around their 10% and 90% points. Its count includes its share of the bonds, so a formally empty shell has one too.", "What a shell has below the lowest energy that is counted, as in the 2s bands of N, O and F, is left out, so its count can be short.", "Energies are from the valence-band top, and states are counted down to −12 eV, or −17 for Cs 5p, Rb 4p and Ga 4s. A shell may have gaps between its marks, so its centre is a mean and needn't be a level. Weight in a distant band can pull a mark far out, and the centre too.", "The shares of the highest filled and the lowest empty state are means over any states that are degenerate with them. Those within 0.3 eV can differ, since a flatter band nearby can outweigh that state.", "The empty d shell of Cs isn't projected on, so the other atoms' shares take in part of that weight.", "These states are calculated without spin–orbit coupling, which would split Cs 5p and Rb 4p.", "The remaining notes are on the crystal's structure and ground state.", "The gap in r²SCAN is typically 20 to 30% too narrow, by our tests."], "caution": "Some of these results are doubtful; see the notes after them.", "structure": {"cell": {"a": 7.437, "b": 11.837, "c": 6.921, "beta": 103.51}, "sites": [["Cs", "4g", 0, 0.193, 0], ["Rb", "4h", 0, 0.2579, 0.5], ["Rb", "4i", 0.3762, 0, 0.1595], ["Ga", "4i", 0.1662, 0, 0.6413], ["O", "4i", 0.0928, 0, 0.3549], ["O", "8j", 0.2116, 0.3722, 0.2474]], "relaxed_in": "r²SCAN", "starting_structure": "a calculated one, made by putting other elements into a structure from the Materials Project or the Crystallography Open Database and relaxing it with the learned potential PET-OMat"}, "values": {"filled_shells": {"Cs 5p": {"electrons_per_atom": 5.9, "centre_eV": -7.67, "lower_mark_eV": -8.1, "upper_mark_eV": -7.3}, "Rb 4p": {"electrons_per_atom": 5.9, "centre_eV": -10.27, "lower_mark_eV": -10.7, "upper_mark_eV": -9.8}, "Ga 4s": {"electrons_per_atom": 0.6, "centre_eV": -5.31, "lower_mark_eV": -15.8, "upper_mark_eV": -3.5}, "Ga 4p": {"electrons_per_atom": 0.8, "centre_eV": -2.11, "lower_mark_eV": -4.6, "upper_mark_eV": -1.1}, "O 2p": {"electrons_per_atom": 5.2, "centre_eV": -0.96, "lower_mark_eV": -3.3, "upper_mark_eV": -0.1}}, "shares_within_0.3_eV_of_the_valence_band_top_percent": {"O 2p": 94, "the rest": 6}, "shares_within_0.3_eV_of_the_conduction_band_bottom_percent": {"O 2p": 6, "Ga 4s": 3, "Ga 4p": 1, "the rest": 91}, "shares_of_the_highest_filled_state_percent": {"O 2p": 96, "the rest": 4}, "shares_of_the_lowest_empty_state_percent": {"O 2p": 4, "Ga 4s": 2, "Ga 4p": 1, "the rest": 93}}, "ground_state": {"method": "r²SCAN", "program": "our DFT code", "energy_above_hull_meV_per_atom": 0, "magnetic_order": "none"}, "notes_on_the_results": {"notes": ["The highest energy at which Cs 5p holds most of the states is −7.26 eV, and the next band begins 2.70 eV above that. The highest energy at which Rb 4p holds most of the states is −9.71 eV, and the next band begins 1.45 eV above that.", "The rest of the states lies in shells that aren't named, such as most elements' outer s, or in no orbital, as between the atoms. At the conduction-band bottom it is so large that the named shells are a poor description. Most metals' empty p shells aren't projected on, so their neighbours' counts and shares take in part of that weight."]}, "run_times": {"this_property": ["Our DFT code, r²SCAN single point with density of states (14 atoms, 4×4×4 k-mesh, 9×9×9 k-mesh for the density of states): 33 s on 16 vCPUs (AMD EPYC)."]}}